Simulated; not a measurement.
{"formula": "La3Ni", "space_group": "Pnma", "property": "orbital make-up of the electronic states", "method": {"name": "r²SCAN, with Löwdin's projections of the states", "program": "our DFT code", "known_error": "In our tests on 61 crystals, our DFT code and VASP agreed within 0.05 eV on a centre and 1 point on a share nine times in ten, but another choice of orbitals often changes a share by 10 to 60% of itself, and typically moves a centre by 0.1 eV, or by 0.3 for an early metal's d and 0.7 for a metal's p."}, "notes": ["Our DFT code projects the states on free atoms' orbitals, made orthogonal by Löwdin's method, and our own script averages over energy, so counts and shares are approximate.", "A shell's centre is the mean energy of the middle 80% of its filled states, over all its element's atoms, and its marks are the means around their 10% and 90% points. Its count includes its share of the bonds, so a formally empty shell has one too.", "Energies are from the Fermi level, and states are counted down to −12 eV, or −17 for La 5d. A shell may have gaps between its marks, so its centre is a mean and needn't be a level. Weight in a distant band can pull a mark far out, and the centre too.", "Densities of states are of both spins, and are converged to about 5%, except beside narrow peaks and in dips. Those at the Fermi level are averaged over about 0.1 eV, so beside a steep edge they take in its tail.", "The rest of the states lies in shells that aren't named, such as most elements' outer s, or in no orbital, as between the atoms. Most metals' empty p shells aren't projected on, so their neighbours' counts and shares take in part of that weight.", "The d shell of La is wide enough to take in part of the neighbours' states, so its weight in the filled states and at the Fermi level can be too high.", "The f shell of La is empty in the free atom, so its count is mixed in from other states, and its weight in the filled states and at the Fermi level depends much on the projection."], "caution": "The crystal's structure or ground state is in some doubt; see the notes after the results.", "values": {"filled_shells": {"La 5d": {"electrons_per_atom": 2.3, "centre_eV": -1.28, "lower_mark_eV": -2.8, "upper_mark_eV": -0.2}, "La 4f": {"electrons_per_atom": 0.1, "centre_eV": -1.17, "lower_mark_eV": -2.4, "upper_mark_eV": -0.1}, "Ni 3d": {"electrons_per_atom": 8.8, "centre_eV": -2.11, "lower_mark_eV": -2.4, "upper_mark_eV": -1.6}}, "states_at_the_fermi_level_per_eV_per_atom": 1.08, "mean_states_per_eV_per_atom_in_ranges_from_the_fermi_level": {"−1.5 to 0 eV": 1.05, "−0.3 to 0 eV": 1.13, "0 to 0.3 eV": 1.11, "0 to 1.5 eV": 1.45}, "shares_at_the_fermi_level_percent": {"La 5d": 72, "La 4f": 8, "Ni 3d": 7, "the rest": 13}, "states_at_the_fermi_level_per_eV_per_atom_of_its_element": {"La 5d": 1.04, "La 4f": 0.11, "Ni 3d": 0.29}}, "structure": {"cell": {"a": 7.104, "b": 10.273, "c": 6.686}, "sites": [["La", "4c", 0.0429, 0.25, 0.1433], ["La", "8d", 0.1615, 0.0695, 0.6754], ["Ni", "4c", 0.379, 0.25, 0.9331]], "relaxed_in": "r²SCAN", "starting_structure": "a calculated one from the Materials Project"}, "ground_state": {"method": "r²SCAN", "program": "our DFT code", "energy_above_hull_meV_per_atom": 0, "magnetic_order": "ferromagnetic", "kind_of_order_is_decided_in_this_method": false}, "notes_on_the_results": {"notes": ["Within 1.5 eV of the Fermi level the density of states, per eV and atom and averaged over about 0.1 eV, is highest (1.92) at +1.45 eV. Within 1.5 eV of the Fermi level it is lowest (0.73) at the lower end of that range.", "The remaining notes are on the crystal's structure and ground state.", "The magnetic order is undecided, since the lowest states are too close to rank with confidence. DFT often gives a metal weak moments that the real one lacks, so this one's may not be real."]}, "run_times": {"this_property": ["Our DFT code, r²SCAN single point with density of states (16 atoms, 120 k-points, 700-point k-mesh for the density of states, spin-polarised): 3.4 min on 16 vCPUs (AMD EPYC)."]}}